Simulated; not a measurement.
{"formula": "MoPd7", "space_group": "I4/mmm", "property": "orbital make-up of the electronic states", "method": {"name": "r²SCAN, with Löwdin's projections of the states", "program": "our DFT code", "known_error": "In our tests on 61 crystals, our DFT code and VASP agreed within 0.05 eV on a centre and 1 point on a share nine times in ten, but another choice of orbitals often changes a share by 10 to 60% of itself, and typically moves a centre by 0.1 eV, or by 0.3 for an early metal's d and 0.7 for a metal's p."}, "notes": ["Our DFT code projects the states on free atoms' orbitals, made orthogonal by Löwdin's method, and our own script averages over energy, so counts and shares are approximate.", "A shell's centre is the mean energy of the middle 80% of its filled states, over all its element's atoms, and its marks are the means around their 10% and 90% points. Its count includes its share of the bonds, so a formally empty shell has one too.", "Energies are from the Fermi level, and states are counted down to −12 eV, or −17 for Mo 4d. A shell may have gaps between its marks, so its centre is a mean and needn't be a level. Weight in a distant band can pull a mark far out, and the centre too.", "Densities of states are of both spins, and are converged to about 5%, except beside narrow peaks and in dips. Those at the Fermi level are averaged over about 0.1 eV, so beside a steep edge they take in its tail.", "The rest of the states lies in shells that aren't named, such as most elements' outer s, or in no orbital, as between the atoms. Most metals' empty p shells aren't projected on, so their neighbours' counts and shares take in part of that weight.", "The remaining notes are on the crystal's structure and ground state.", "r²SCAN can give a metal moments that are too large, or that the real one lacks, and can choose the wrong order."], "caution": "The crystal's structure or ground state is in some doubt; see the notes after the results.", "values": {"filled_shells": {"Mo 4d": {"electrons_per_atom": 4.9, "centre_eV": -3.22, "lower_mark_eV": -5.5, "upper_mark_eV": -0.5}, "Pd 4d": {"electrons_per_atom": 9.2, "centre_eV": -2.96, "lower_mark_eV": -5.1, "upper_mark_eV": -0.8}}, "states_at_the_fermi_level_per_eV_per_atom": 0.78, "mean_states_per_eV_per_atom_in_ranges_from_the_fermi_level": {"−1.5 to 0 eV": 1.29, "−0.3 to 0 eV": 0.84, "0 to 0.3 eV": 0.76, "0 to 1.5 eV": 0.77}, "shares_at_the_fermi_level_percent": {"Pd 4d": 59, "Mo 4d": 30, "the rest": 11}, "states_at_the_fermi_level_per_eV_per_atom_of_its_element": {"Mo 4d": 1.86, "Pd 4d": 0.53}}, "structure": {"cell": {"a": 3.922, "c": 15.501}, "sites": [["Mo", "2a", 0, 0, 0], ["Pd", "2b", 0, 0, 0.5], ["Pd", "4e", 0, 0, 0.2513], ["Pd", "8g", 0, 0.5, 0.1206]], "relaxed_in": "r²SCAN", "starting_structure": "a calculated one from the Alexandria database"}, "ground_state": {"method": "r²SCAN", "program": "our DFT code", "energy_above_hull_meV_per_atom": 35, "magnetic_order": "antiferromagnetic", "kind_of_order_is_decided_in_this_method": false}, "notes_on_the_results": {"notes": ["Within 1.5 eV of the Fermi level the density of states, per eV and atom and averaged over about 0.1 eV, is highest (1.59) at the lower end of that range. Within 1.5 eV of the Fermi level it is lowest (0.26) at the upper end of that range.", "The remaining notes are on the crystal's structure and ground state.", "The magnetic order is undecided, since the lowest states are too close to rank with confidence."]}, "run_times": {"this_property": ["Our DFT code, r²SCAN single point with density of states (16 atoms, 7×7×7 k-mesh, 2,028-point k-mesh for the density of states, spin-polarised): 3.1 min on 16 vCPUs (AMD EPYC)."]}}